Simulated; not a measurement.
{"material": "amorphous SiO₂/largely crystalline HfO₂ with an oxide layer of 50% Ba and 50% P", "family": "dipole layers between amorphous silica and largely crystalline hafnia", "design": {"dopant": "P", "codopant": "Ba", "share": 50}, "added_cations_1e14_per_cm2": {"Ba": 3.63, "P": 3.63}, "method": "Learned potentials made this structure. NEP89 quenched the two films, and PET-MAD relaxed them, and then, with every mass set to 25 u, melted the middle of the stack at 5000 K, held it at 3200 K for 4.5 ps, cooled it to 1400 K in 9 ps and then to 100 K, and relaxed it. r²SCAN at 500 eV (PAW, Γ point, dipole correction) then relaxed it for up to 12 steps, towards 0.12 eV/Å. Atoms tagged 0 stayed where the potentials put them, and those tagged 2 moved as one body. The undoped stacks' and crystalline oxides' values were calculated beforehand in the DFT code, with the same PAW files. A threshold shift is the vacuum step of a blank, which is the same stack with a layer of HfO₂, less this stack's. In trials with P alone, no chain of bonds joined the silica to the hafnia in 3 of 16 cells. The shift of such a cell is that of two separate faces with the oxide between them, and not of a bonded gate stack.", "check_against_measurements": "This method missed its check: for six elements, differences between mean shifts were 0.32 V off, where 0.25 was allowed and predicting no change gives 0.44. That supports a large change's direction, and not its size. The other quantities are unchecked. No measured shift was compared for Ba. No measured shift was compared for P.", "limits": "There is no silicon channel, gate metal or fixed charge, and the layer was put at the interface by hand. The potentials have no explicit long-range electrostatics. PET-MAD's energies favour large dipoles more than r²SCAN's do, so it probably exaggerates differences between layers. The slab's free faces can set its gap. The melt's height is fixed by an assumed volume for each oxide, which the added thickness mostly repeats.", "note": "This is one small glass. Its step scatters from glass to glass by 0.6 to 1.2 V, depending on the layer, so only the mean of many is a prediction. A state's shares are as the DFT code divides it among the atoms, and another division would give other shares.", "zero_of_the_shifts": "The blank only adds HfO₂ to HfO₂, which should shift nothing, yet its vacuum step lies 0.26 ± 0.05 V from that of the stack with no layer, for an unknown cause. So the zero of these shifts is unsure by about that much, and those from the blank were mostly more negative than the measured ones.", "threshold_shift_of_all_cells_V": {"mean": -0.84, "standard_error": 0.082, "cells": 128, "mean_from_the_stack_with_no_layer": -0.575}, "r2SCAN": {"vacuum_step_hafnia_less_silica_eV": 0.42, "slab_gap_eV": 3.604, "highest_filled_state_shares": {"Si": 0.0, "O": 0.95, "Hf": 0.05, "Ba": 0.0, "P": 0.0}, "lowest_empty_state_shares": {"Si": 0.26, "O": 0.69, "Hf": 0.0, "Ba": 0.04, "P": 0.0}, "threshold_shift_V": -2.021, "largest_force_left_eV_per_angstrom": 0.086, "dopants": {"Ba": {"effective_coordination_number": 5.23, "oxygen_bond_angstrom": 2.687, "share_of_its_oxygens_on_Si": 0.2, "share_of_its_oxygens_on_Hf": 0.5}, "P": {"effective_coordination_number": 3.94, "oxygen_bond_angstrom": 1.541, "share_of_its_oxygens_on_Si": 0.06, "share_of_its_oxygens_on_Hf": 0.56}}, "Si_O_Si_bridges": 47, "oxygens_on_one_Si": 2, "O_O_bonds": 0}, "structure_from_the_learned_potentials": {"cell_angstrom": [10.5, 10.5, 30.0], "elements": "Si Si Si Si O Si O O O O O O O O Si O Si O O O O Si Si O Si O Si Si O Si O Si O O Si O O Si Si O Si O O O Si O Si O O O O O O O O Si O O O Si O O O O O O Si O O O Si O O O O Hf Hf Hf O O Hf O Hf O Hf O O Hf O O Hf Hf O O Hf Hf O O Hf Hf O O O O Hf O O Hf O Hf O O Hf O O O O O O O Hf O O O O Hf Hf O O O O O Hf Hf O O O O O O O O Hf Hf O Ba Ba O O P O O P Ba O O O O Ba O O O P P O O", "tags": "1011010101001010100110011001000000101001000111001101111100101101010111101222222221111221111221211111112211122121212122121112112122111222121222221111111111111111111111", "positions_angstrom": [[5.571, 10.01, 12.814], [0.029, 0.477, 6.226], [4.72, 1.546, 11.07], [1.381, 0.869, 9.868], [0.359, 4.674, 5.586], [9.358, 2.408, 10.982], [9.82, 3.483, 7.609], [8.669, 1.118, 11.74], [0.684, 6.24, 7.796], [6.899, 9.53, 11.968], [0.181, 1.954, 5.574], [3.672, 9.9, 7.878], [10.358, 7.475, 10.084], [10.15, 7.222, 5.598], [4.679, 3.95, 9.473], [7.643, 7.976, 5.675], [10.327, 6.13, 9.147], [6.54, 6.491, 7.474], [8.519, 3.264, 5.306], [4.732, 0.188, 10.109], [1.547, 8.308, 12.148], [5.299, 6.483, 8.485], [2.772, 0.63, 7.276], [7.285, 2.143, 15.706], [8.367, 10.013, 11.429], [7.267, 3.893, 7.528], [9.726, 9.904, 8.747], [3.179, 3.924, 11.825], [4.418, 3.445, 7.977], [9.18, 8.419, 6.102], [9.658, 9.838, 5.426], [4.358, 3.107, 6.407], [4.987, 6.878, 5.395], [2.139, 1.494, 8.504], [0.265, 4.809, 11.74], [1.559, 10.446, 6.434], [4.066, 9.347, 12.496], [0.732, 6.16, 6.166], [6.57, 6.749, 5.885], [5.312, 8.064, 9.039], [3.713, 6.039, 6.058], [9.44, 8.628, 7.721], [3.912, 6.239, 7.662], [5.468, 2.748, 10.267], [4.297, 9.313, 9.246], [4.211, 4.622, 12.796], [8.556, 4.02, 8.483], [9.779, 0.637, 7.67], [5.503, 1.1, 12.433], [10.398, 6.291, 12.387], [2.232, 6.563, 5.665], [0.307, 1.949, 10.396], [5.561, 5.316, 9.555], [9.465, 8.955, 12.044], [8.451, 3.058, 9.802], [0.041, 7.787, 11.68], [7.074, 5.351, 5.235], [8.817, 5.601, 8.806], [9.628, 3.655, 12.036], [9.993, 3.36, 5.997], [0.442, 4.99, 10.146], [2.156, 0.251, 11.192], [3.708, 4.437, 5.71], [0.656, 9.965, 9.455], [3.584, 1.677, 6.318], [1.67, 4.317, 12.363], [7.146, 3.866, 5.903], [3.304, 4.333, 10.241], [3.139, 8.591, 10.13], [8.504, 9.953, 9.807], [2.725, 9.262, 11.522], [5.812, 2.971, 5.673], [0.495, 2.341, 20.042], [0.76, 6.626, 24.712], [7.764, 6.625, 24.705], [4.264, 0.007, 23.235], [6.013, 2.671, 24.335], [7.763, 0.009, 23.236], [6.013, 4.142, 22.942], [9.515, 6.67, 22.75], [9.512, 2.671, 24.342], [0.883, 9.069, 17.287], [4.254, 9.574, 19.541], [5.385, 0.889, 18.932], [0.977, 9.423, 19.296], [6.014, 6.669, 22.749], [9.514, 4.142, 22.951], [4.437, 4.386, 19.212], [8.079, 2.463, 20.107], [4.304, 5.562, 21.055], [7.877, 9.068, 18.27], [7.764, 5.256, 23.232], [7.759, 3.819, 24.762], [0.853, 5.467, 21.112], [0.763, 5.258, 23.238], [5.648, 1.689, 17.113], [4.276, 0.385, 21.129], [7.711, 5.494, 21.116], [7.543, 4.195, 19.19], [2.276, 1.604, 20.641], [0.558, 7.796, 20.294], [6.104, 3.49, 17.835], [2.51, 1.422, 22.752], [2.512, 9.395, 22.951], [9.472, 1.117, 20.585], [0.768, 0.025, 21.129], [4.385, 8.078, 20.92], [0.761, 0.009, 23.238], [6.015, 1.419, 22.752], [6.151, 7.046, 20.55], [2.509, 6.673, 22.754], [3.298, 3.112, 20.198], [4.263, 5.257, 23.234], [6.072, 5.771, 19.04], [4.265, 6.624, 24.708], [8.133, 7.811, 19.904], [9.512, 9.393, 22.946], [4.264, 3.816, 24.76], [2.715, 8.323, 19.156], [6.014, 9.391, 22.945], [6.165, 1.564, 20.679], [7.656, 0.199, 21.144], [5.892, 3.471, 20.381], [0.762, 1.376, 24.713], [9.152, 8.084, 17.011], [9.564, 6.437, 20.597], [2.513, 2.671, 24.338], [7.611, 0.71, 17.536], [7.762, 9.067, 24.763], [0.76, 9.069, 24.763], [9.505, 10.168, 19.108], [2.85, 5.598, 18.912], [2.596, 6.731, 20.531], [2.512, 7.921, 24.339], [4.264, 9.066, 24.762], [0.763, 3.819, 24.765], [9.241, 5.268, 19.028], [7.763, 1.376, 24.712], [6.021, 8.723, 19.092], [4.262, 1.374, 24.707], [2.513, 4.143, 22.949], [9.512, 1.422, 22.756], [6.013, 7.919, 24.335], [9.512, 7.92, 24.336], [2.042, 3.125, 15.628], [6.118, 3.98, 14.192], [2.445, 6.493, 14.599], [5.86, 9.81, 14.378], [0.668, 6.586, 16.618], [5.35, 9.144, 15.771], [3.998, 4.772, 15.771], [8.777, 3.02, 17.557], [0.094, 7.986, 16.437], [1.587, 0.406, 15.638], [3.39, 2.287, 11.679], [2.496, 0.342, 19.066], [9.701, 1.214, 16.066], [6.62, 8.76, 16.5], [0.808, 4.166, 18.103], [3.615, 2.996, 17.577], [4.375, 8.06, 15.398], [4.643, 10.314, 16.523], [3.476, 3.372, 16.065], [8.463, 1.786, 16.698], [4.482, 2.342, 15.411], [0.333, 8.471, 15.005]]}, "structure_after_r2SCAN": {"cell_angstrom": [10.5, 10.5, 30.0], "elements": "Si Si Si Si O Si O O O O O O O O Si O Si O O O O Si Si O Si O Si Si O Si O Si O O Si O O Si Si O Si O O O Si O Si O O O O O O O O Si O O O Si O O O O O O Si O O O Si O O O O Hf Hf Hf O O Hf O Hf O Hf O O Hf O O Hf Hf O O Hf Hf O O Hf Hf O O O O Hf O O Hf O Hf O O Hf O O O O O O O Hf O O O O Hf Hf O O O O O Hf Hf O O O O O O O O Hf Hf O Ba Ba O O P O O P Ba O O O O Ba O O O P P O O", "tags": "1011010101001010100110011001000000101001000111001101111100101101010111101222222221111221111221211111112211122121212122121112112122111222121222221111111111111111111111", "positions_angstrom": [[5.588, 9.9, 12.728], [0.029, 0.477, 6.226], [4.777, 1.519, 11.084], [1.379, 0.861, 9.857], [0.359, 4.674, 5.586], [9.355, 2.391, 10.973], [9.82, 3.483, 7.609], [8.689, 1.084, 11.718], [0.684, 6.24, 7.796], [6.908, 9.445, 11.849], [0.181, 1.954, 5.574], [3.672, 9.9, 7.878], [10.368, 7.459, 10.085], [10.15, 7.222, 5.598], [4.716, 3.924, 9.487], [7.643, 7.976, 5.675], [10.336, 6.114, 9.155], [6.54, 6.491, 7.474], [8.519, 3.264, 5.306], [4.732, 0.172, 10.085], [1.528, 8.331, 12.149], [5.299, 6.483, 8.485], [2.772, 0.63, 7.276], [6.837, 1.818, 15.377], [8.366, 9.99, 11.396], [7.267, 3.893, 7.528], [9.726, 9.904, 8.747], [3.264, 3.894, 11.895], [4.418, 3.445, 7.977], [9.18, 8.419, 6.102], [9.658, 9.838, 5.426], [4.358, 3.107, 6.407], [4.987, 6.878, 5.395], [2.139, 1.494, 8.504], [0.31, 4.758, 11.706], [1.559, 10.446, 6.434], [4.065, 9.301, 12.404], [0.732, 6.16, 6.166], [6.57, 6.749, 5.885], [5.308, 8.057, 9.037], [3.713, 6.039, 6.058], [9.44, 8.628, 7.721], [3.912, 6.239, 7.662], [5.504, 2.698, 10.228], [4.293, 9.308, 9.245], [4.218, 4.611, 12.916], [8.556, 4.02, 8.483], [9.779, 0.637, 7.67], [5.557, 0.99, 12.399], [10.44, 6.241, 12.344], [2.232, 6.563, 5.665], [0.295, 1.929, 10.363], [5.59, 5.302, 9.53], [9.488, 8.96, 12.019], [8.45, 3.05, 9.79], [0.037, 7.757, 11.691], [7.074, 5.351, 5.235], [8.817, 5.601, 8.806], [9.68, 3.618, 12.01], [9.993, 3.36, 5.997], [0.465, 4.954, 10.108], [2.156, 0.245, 11.17], [3.708, 4.437, 5.71], [0.663, 9.954, 9.432], [3.584, 1.677, 6.318], [1.708, 4.268, 12.336], [7.146, 3.866, 5.903], [3.38, 4.321, 10.304], [3.1, 8.579, 10.077], [8.499, 9.948, 9.776], [2.717, 9.242, 11.483], [5.812, 2.971, 5.673], [0.198, 1.858, 19.704], [0.454, 6.107, 24.354], [7.457, 6.107, 24.347], [3.956, -0.512, 22.876], [5.706, 2.153, 23.977], [7.456, -0.51, 22.878], [5.706, 3.623, 22.584], [9.208, 6.152, 22.391], [9.205, 2.152, 23.983], [0.609, 8.669, 16.844], [3.943, 9.096, 19.202], [5.074, 0.418, 18.594], [0.698, 8.954, 18.898], [5.707, 6.151, 22.391], [9.207, 3.623, 22.593], [4.099, 3.906, 18.885], [7.777, 1.993, 19.769], [4.021, 5.084, 20.679], [7.598, 8.634, 18.072], [7.457, 4.738, 22.874], [7.452, 3.3, 24.404], [0.54, 4.979, 20.738], [0.456, 4.74, 22.879], [5.238, 1.239, 16.767], [3.977, -0.096, 20.782], [7.398, 4.981, 20.746], [7.222, 3.731, 18.863], [1.981, 1.11, 20.304], [0.256, 7.316, 19.891], [5.705, 3.104, 17.442], [2.203, 0.904, 22.394], [2.205, 8.876, 22.593], [9.18, 0.652, 20.246], [0.459, -0.478, 20.756], [4.031, 7.593, 20.583], [0.454, -0.51, 22.88], [5.708, 0.9, 22.394], [5.805, 6.553, 20.223], [2.202, 6.154, 22.396], [2.966, 2.648, 19.888], [3.956, 4.739, 22.875], [5.756, 5.321, 18.664], [3.958, 6.105, 24.349], [7.836, 7.35, 19.632], [9.205, 8.875, 22.588], [3.957, 3.298, 24.402], [2.417, 7.835, 18.756], [5.707, 8.872, 22.587], [5.863, 1.075, 20.334], [7.358, -0.309, 20.752], [5.577, 2.977, 20.002], [0.455, 0.858, 24.354], [8.878, 7.612, 16.828], [9.265, 5.958, 20.256], [2.206, 2.152, 23.98], [7.235, 0.318, 17.168], [7.454, 8.549, 24.404], [0.453, 8.55, 24.405], [9.234, 9.75, 18.72], [2.519, 5.12, 18.577], [2.266, 6.265, 20.173], [2.205, 7.402, 23.981], [3.957, 8.547, 24.403], [0.456, 3.3, 24.407], [8.909, 4.824, 18.661], [7.456, 0.857, 24.353], [5.721, 8.254, 18.821], [3.955, 0.856, 24.348], [2.206, 3.625, 22.59], [9.205, 0.903, 22.397], [5.706, 7.401, 23.977], [9.205, 7.401, 23.977], [1.632, 2.46, 15.334], [5.828, 4.34, 14.956], [2.255, 6.22, 14.484], [5.899, 9.485, 14.239], [0.382, 6.165, 16.318], [5.254, 8.68, 15.489], [3.326, 4.298, 15.781], [8.396, 2.62, 17.184], [-0.244, 7.537, 16.135], [0.883, -0.049, 14.944], [3.461, 2.26, 11.705], [2.205, -0.148, 18.742], [9.205, 0.838, 15.591], [6.449, 8.222, 16.285], [0.479, 3.692, 17.817], [3.25, 2.292, 17.273], [4.417, 7.546, 14.954], [4.429, 9.77, 16.208], [3.028, 2.794, 15.808], [8.019, 1.408, 16.316], [4.165, 2.04, 15.056], [-0.175, 7.962, 14.666]]}, "run_times": ["melt and quench of 2 cells with the learned potential PET-MAD, 64 runs (166 atoms): 2,567 to 7,205 s each on 4 vCPUs (AMD EPYC, Intel Xeon).", "r²SCAN relaxation, 128 runs (166 atoms): 124 to 1,775 s each on 16 vCPUs (AMD EPYC, Intel Xeon).", "HSE06 single point, 4 runs (166 atoms): 391 to 830 s each on 16 vCPUs (AMD EPYC)."]}